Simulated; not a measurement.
{"formula": "SrMgSi2P4", "space_group": "I-4", "property": "piezoelectric response", "method": {"name": "r²SCAN, from the Berry phases and stresses of strained cells, the Born charges and the vibrations at Γ, at 0 K", "program": "dft", "known_error": "In our tests of r²SCAN on three crystals like wurtzite, d₃₃ was 2 to 20% from the measured one, and a soft crystal's coefficients, or those whose electrons' and atoms' parts largely cancel, can be much further off."}, "notes": ["The coefficients are the independent ones of one domain, in Voigt's notation, with x along a and y in the plane of a and b. e is for a held strain, and d for a free crystal. Both change sign in the inverted crystal.", "The remaining notes are on the crystal's structure and ground state.", "The gap in r²SCAN is typically 20 to 30% too narrow, by our tests."], "values": {"largest_longitudinal_e_C_per_m2": 0.71, "largest_longitudinal_d_pC_per_N": 14.1, "largest_shear_d_pC_per_N": 56.0, "size_of_hydrostatic_d_pC_per_N": 0.0, "largest_longitudinal_g_mV_m_per_N": 91.1, "largest_thickness_coupling_k2_percent": 3.6, "largest_shear_thickness_coupling_k2_percent": 13.3, "largest_clamped_film_e31f_C_per_m2": 1.37, "largest_harvesting_figure_GPa": 12.8, "e_C_per_m2": {"e14": 0.3, "e15": 0.05, "e31": 0.24, "e36": 1.2}, "d_pC_per_N": {"d14": 8.4, "d15": 1.4, "d31": 3.7, "d36": 55.5}, "elastic_constants_GPa": {"C11": 143, "C12": 56.5, "C13": 46.3, "C33": 51.3, "C44": 36.1, "C66": 21.8, "C16": -1.4}}, "structure": {"cell": {"a": 6.425, "c": 8.398}, "sites": [["Sr", "2a", 0, 0, 0], ["Mg", "2c", 0, 0.5, 0.25], ["Si", "2b", 0, 0, 0.5], ["Si", "2d", 0, 0.5, 0.75], ["P", "8g", 0.1786, 0.229, 0.6436]], "relaxed_in": "r²SCAN", "starting_structure": "a calculated one from the Open Quantum Materials Database"}, "ground_state": {"method": "r²SCAN", "program": "dft", "energy_above_hull_meV_per_atom": 85, "magnetic_order": "none"}, "notes_on_the_results": {"notes": ["The longitudinal e is largest in size along (x, y, z) = (0.63, 0.52, 0.58), at +0.71 C/m². Of that, −0.46 comes from the electrons with the atoms held, and +1.17 from the atoms' shifts.", "A plate's most nearly longitudinal thickness vibration has a coupling k² of up to 3.6%, with the plate's normal along (x, y, z) = (0.57, 0.48, 0.67). Along it, the static permittivity with the cell held is 15.0, and the stiffness against stretching is 106 GPa. A shear thickness vibration's k² is up to 13.3%, with the normal along (x, y, z) = (0.05, 0.75, 0.66). Its motion is along (x, y, z) = (1.00, −0.08, 0.04), with an e of 0.76 C/m² in size and a stiffness at zero field of 28.0 GPa. The static permittivity along that normal is 15.0.", "In a film that its substrate holds in the plane, the transverse coefficient e₃₁,f, which is the charge on its faces for a stretch in the plane, is up to 1.37 C/m² in size, with the film's normal along (x, y, z) = (0.51, 0.42, 0.75). With that normal, e₃₁,f is −1.37 C/m² for a stretch along (x, y, z) = (−0.64, 0.77, 0.01), against −0.07 for one across that. Of the −1.37, +0.53 comes from the electrons with the atoms held, and −1.90 from the atoms' shifts. The harvesting figure e₃₁,f²/ε is up to 12.8 GPa, with the normal along (x, y, z) = (0.52, 0.43, 0.74), where e₃₁,f is 1.36 C/m² in size and the film's relative permittivity is 16.4.", "In size, the largest longitudinal d is 14.1 pC/N, along (x, y, z) = (0.62, 0.54, 0.58). The largest voltage coefficient g of a plate with electrodes on its faces, which is d over the free crystal's permittivity, both along its normal, is 91.1 mV m/N, along (x, y, z) = (0.65, 0.56, 0.52). The largest shear coefficient of any cut is 56.0 pC/N in size, with the field along c, and the shear in the plane normal to the field. The crystal isn't polar, so an equal pressure on all sides gives no polarisation."]}, "run_times": {"this_property": ["r²SCAN DFPT Γ-point phonons, permittivity and Born charges with their ground state (8 atoms, 108 k-points, further k-points of its own for the field's response): 21 s on 16 vCPUs (AMD EPYC).", "r²SCAN single point with Berry-phase polarisation, 5 runs (8 atoms, 6×6×6 k-mesh): 7 to 14 s each on 4 vCPUs (AMD EPYC), summing to 54 s.", "Together these used 9.2 vCPU-minutes."]}}